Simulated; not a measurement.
{"formula": "La3Cu3Sb4", "space_group": "I-43d", "property": "effective masses", "method": {"name": "r²SCAN without spin–orbit coupling or phonons, as the bare bands' conductivity masses, averaged over each edge's carriers at 300 K", "program": "The DFT code and BoltzTraP2 26.3.1", "known_error": "In our tests against HSE06 with spin–orbit coupling, r²SCAN's mean masses were 8% off for the electrons of 12 semiconductors and 13% off for the holes of nine, which were mostly too light."}, "notes": ["The distance to the next band is the least at one k-point, among the states within 0.1 eV of the edge.", "Spin–orbit coupling on its heavy atoms can change the masses markedly.", "Spin–orbit coupling splits a degenerate valence top, and in our tests on nine cubic crystals made the holes' density-of-states mass 1.8 times lighter.", "Coordinates of k are in the reciprocal axes of the conventional cell."], "caution": "The crystal's structure or ground state is in some doubt; see the notes after the results.", "structure": {"cell": {"a": 9.888}, "sites": [["La", "12a", 0.375, 0, 0.25], ["Cu", "12b", 0.875, 0, 0.25], ["Sb", "16c", 0.0779, 0.0779, 0.0779]], "relaxed_in": "r²SCAN", "starting_structure": "a calculated one from the Materials Project"}, "values": {"electron_mass_mₑ": 0.28, "electron_density_of_states_mass_mₑ": 0.43, "effective_density_of_conduction_states_at_300_K_per_cm3": 7e+18, "conduction_bottom_at": "Γ", "distance_to_the_next_conduction_band_eV": 0.0, "hole_mass_mₑ": 0.88, "hole_density_of_states_mass_mₑ": 3.6, "effective_density_of_valence_states_at_300_K_per_cm3": 1.7e+20, "valence_top_at": "near k = (0.16, 0.01, 0)", "distance_to_the_next_valence_band_eV": 0.0}, "ground_state": {"method": "r²SCAN", "program": "dft", "energy_above_hull_meV_per_atom": 0, "magnetic_order": "none"}, "notes_on_the_results": {"notes": ["Two bands meet at the conduction bottom.", "Two bands meet at the valence top.", "The remaining notes are on the crystal's structure and ground state.", "The ground state's band edges weren't searched for again with spin–orbit coupling, so its gap with that may be too wide.", "In r²SCAN, a gap as narrow as this crystal's is often half the real one, or less."]}, "run_times": {"this_property": ["r²SCAN single point with band energies, 2 runs (20 atoms, 4×4×4 k-mesh): 28 s (bands at 1 k-point) and 43 s (bands at 10 k-points) on 4 vCPUs (AMD EPYC).", "r²SCAN single point with band energies, 6 runs (20 atoms, 4×4×4 k-mesh): from 40 s (bands at 60 k-points) to 1.9 min (bands at 320 k-points) on 16 vCPUs (AMD EPYC), summing to 7.2 min.", "BoltzTraP2, band interpolation and Boltzmann transport (20 atoms, 6 bands, 267 irreducible k-points): 6 s on 4 vCPUs (AMD EPYC).", "Together these used 2.0 vCPU-hours."]}}